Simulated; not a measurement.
{"formula": "CsEuInTe3", "space_group": "Cmcm", "property": "magnetic ground state among collinear orders", "method": {"name": "r²SCAN+rVV10", "program": "dft", "known_error": "On compounds whose moments are Eu's in our tests, it told rightly whether a magnet has a net moment or is an antiferromagnet in 40 of 65, gave a net moment to 25 of the 51 antiferromagnets, and gave moments to all 6 that have no magnetic order. Its competing phases and elements may have used any of our builds. Put on one zero, their energies agreed within 0.13 meV per atom in nine of ten, but about one magnetic run in fifty ended in another state."}, "notes": ["The moments are spins alone, and a site's is that within a sphere whose radius is about 0.4 of its atom's shortest bond.", "The values with spin–orbit coupling rest on a further run, with no atom moved and the spins started along c. All the others leave it out.", "r²SCAN can make the volume of a compound of divalent Eu 5% too small."], "caution": "Some of these results are doubtful; see the notes after them.", "values": {"magnetic_order": "antiferromagnetic", "kind_of_order_is_decided_in_this_method": false, "net_moment_μB_per_formula_unit": 0.0, "site_moments_μB": {"Eu": [6.86, -6.86]}, "with_spin_orbit": {"sizes_of_spin_moments_μB": {"Eu": 6.81}}, "without_it_on_the_same_k_points": {"sizes_of_spin_moments_μB": {"Eu": 6.86}}, "list_of_orders": [{"order": "spins opposed in none of the Eu–Eu pairs at 4.64 Å, half at 6.16 Å and all at 8.70 Å", "energy_meV_per_magnetic_atom": -0.4}, {"order": "spins opposed in none of the Eu–Eu pairs at 4.64 Å, half at 6.16 Å and none at 8.70 Å", "energy_meV_per_magnetic_atom": -0.4}, {"order": "the ground state's order (spins opposed in none of the Eu–Eu pairs at 4.64 Å, all at 6.16 Å and none at 8.70 Å)", "energy_meV_per_magnetic_atom": -0.4}, {"order": "spins opposed in none of the Eu–Eu pairs at 4.64 Å, all at 6.16 Å and all at 8.70 Å", "energy_meV_per_magnetic_atom": -0.4}, {"order": "parallel spins", "energy_meV_per_magnetic_atom": 0}]}, "structure": {"cell": {"a": 4.653, "b": 16.752, "c": 12.318}, "sites": [["Cs", "4c", 0, 0.2554, 0.25], ["Eu", "4a", 0, 0, 0], ["In", "4c", 0, 0.5423, 0.25], ["Te", "4c", 0, 0.9375, 0.25], ["Te", "8f", 0, 0.3694, 0.5605]], "relaxed_in": "r²SCAN+rVV10", "starting_structure": "a calculated one from the Open Quantum Materials Database"}, "ground_state": {"method": "r²SCAN+rVV10", "program": "dft", "energy_above_hull_meV_per_atom": 35}, "notes_on_the_results": {"notes": ["By their coarse meshes of k-points, the list's energies can be several meV off.", "The magnetic order is undecided, since the lowest states are too close to rank with confidence. One of them has a net moment of 7.0 μB per formula unit, and the values are for another. Spins are parallel out to 4.65 Å, and opposed in all of the Eu–Eu pairs at 6.16 Å and in all at 7.72 Å. The spins form alternating (001) layers, 6.2 Å apart. The pairs that Te bridges at over 140° are Eu–Te–Eu at 6.16 Å (142°), all opposed.", "This is the lowest state found from nine collinear starts. The list's distances and energies, per Eu, are from rougher runs with fewer k-points, on the structure relaxed from parallel spins. With the two compared states relaxed and with the full k-points, this state lies 0.3 meV per Eu below parallel spins. The list leaves out further states, from 0.0 up.", "r²SCAN puts europium's filled 4f states too high, which often closes a gap. In that functional the crystal's electrons nearly fill whole bands, so the real one may well be a semiconductor.", "Spin–orbit coupling takes the ground state's density of states at the Fermi level from 0.36 to 0.61 per eV per atom. So large a change may come from a sharp peak, and is then unreliable.", "r²SCAN+rVV10 can choose the wrong magnetic order in a metal."]}}